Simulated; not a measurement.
{"formula": "BiNiSc2O6", "space_group": "R3", "property": "magnetic ground state among collinear orders", "method": {"name": "r²SCAN+U (U = 2.4 eV on Ni)", "program": "dft", "known_error": "On oxides and halides with a U in our tests, it told rightly whether a magnet has a net moment or is an antiferromagnet in 158 of 184, missed measured ordered moments by 0.3 μB on average, and gave an order to 10 of 11 that really have none. Its competing phases and elements may have used any of our builds. Put on one zero, their energies agreed within 0.13 meV per atom in nine of ten, but about one magnetic run in fifty ended in another state."}, "notes": ["The moments are spins alone, and a site's is that within a sphere whose radius is about 0.4 of its atom's shortest bond.", "A label such as O1 counts that element's sites, in the structure's order.", "The values with spin–orbit coupling rest on a further run, with no atom moved and the spins started along c. All the others leave it out.", "In our tests on oxides of divalent Mn or Ni, the gap in r²SCAN with a U was mostly too narrow, by up to 1.8 eV."], "caution": "Some of these results are doubtful; see the notes after them.", "values": {"magnetic_order": "antiferromagnetic", "kind_of_order_is_decided_in_this_method": true, "net_moment_μB_per_formula_unit": 0.0, "site_moments_μB": {"Bi": [0.09, -0.09], "Ni": [1.69, -1.69], "O1": [0.09, -0.09], "O2": [0.12, -0.12]}, "with_spin_orbit": {"sizes_of_spin_moments_μB": {"Ni": 1.69}}, "without_it_on_the_same_k_points": {"sizes_of_spin_moments_μB": {"Ni": 1.69}}, "list_of_orders": [{"order": "the ground state's order (spins opposed in none of the Ni–Ni pairs at 5.41 Å and all at 5.74 Å)", "energy_meV_per_magnetic_atom": -5.7}, {"order": "parallel spins", "energy_meV_per_magnetic_atom": 0}, {"order": "spins opposed in 1/3 of the Ni–Ni pairs at 5.41 Å and 1/3 at 5.74 Å", "energy_meV_per_magnetic_atom": 7.4}, {"order": "spins opposed in 2/3 of the Ni–Ni pairs at 5.41 Å and 2/3 at 5.74 Å", "energy_meV_per_magnetic_atom": 14.3}]}, "structure": {"cell": {"a": 5.413, "c": 14.401}, "sites": [["Bi", "3a", 0, 0, 0], ["Ni", "3a", 0, 0, 0.4884], ["Sc", "3a", 0, 0, 0.2792], ["Sc", "3a", 0, 0, 0.7883], ["O", "9b", 0.0058, 0.6986, 0.886], ["O", "9b", 0.0279, 0.3, 0.389]], "relaxed_in": "r²SCAN+U (U = 2.4 eV on Ni)", "starting_structure": "a calculated one from the Alexandria database"}, "ground_state": {"method": "r²SCAN+U", "program": "dft", "energy_above_hull_meV_per_atom": 114}, "notes_on_the_results": {"notes": ["By their coarse meshes of k-points, the list's energies can be several meV off.", "Spins are parallel out to 5.41 Å, and opposed in all of the Ni–Ni pairs at 5.73 Å and in all at 7.88 Å. The spins form alternating (001) layers, 4.8 Å apart.", "This is the lowest state found from six collinear starts. The list's distances and energies, per Ni, are from rougher runs with fewer k-points, on the structure relaxed from parallel spins. With the two compared states relaxed and with the full k-points, this state lies 6.6 meV per Ni below parallel spins. The list leaves out further states, from +26 up. In the list, the state at 0 is a metal.", "The electrons with a U may settle in several states, and this is the lowest that a search found in this cell. A run that starts from free atoms' orbitals, with high parallel spins, ends instead in a metal. That lies 7 meV per atom above the lowest state that a search of the orbitals finds, with both on a starting guess that a learned potential had relaxed and DFT hadn't."]}}